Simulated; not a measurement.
{"material": "amorphous Ti₀.₆Al₀.₄O₁.₃₁N₀.₃₃ on monolayer MoS₂", "family": "amorphous insulators on monolayer channels", "design": {"channel": "MoS2", "host": "Ti", "guest": "Al", "share": 0.4, "nitrogen": 0.2}, "what": "one periodic stack of amorphous Ti₀.₆Al₀.₄O₁.₃₁N₀.₃₃ and monolayer MoS₂, with two interfaces", "formula": "Al19Mo12Ti29H8N17O65S24", "method": "A stack is periodic, with one perfect trigonal prismatic sheet of 12 formula units between the two faces of a film of the insulator. The film was melted and quenched alone by the learned potential PET-MAD, with every mass set to 25 u, and four hydrogens on each face, which extra anions balance (two H₂O in an oxide). Restraints kept it within 21 Å, the anions apart, and each hydrogen on an anion near its face. That potential, with D3's dispersion, laid the sheet on the film and set the stack's height. Then r²SCAN+rVV10 relaxed its atoms for up to about eight steps at Γ, and r²SCAN at one other k-point lined up the sheet and the film's middle by the potentials at their atoms. The insulator's edges are medians over 6 cells of the glass alone, which PET-MAD quenched and r²SCAN relaxed. They are from PBE0 with 1/ε∞ of exact exchange, in one snapshot of PET-MAD's zero-point and 300 K vibrations. The sheet is cut from the 2H crystal, as r²SCAN+rVV10 relaxes that. Its edges are the free sheet's in HSE06, each moved as spin–orbit coupling moves r²SCAN's. The code is our DFT code, but for the crystal, the spin–orbit shifts and the glass's ε∞, which are VASP's.", "check_against_measurements": {"summary": "This method failed its check, against 20 barriers for holes by photoemission on MoS₂ and WS₂ of one or more layers. A change of insulator was 1.31 eV off (root mean square), where 0.5 was allowed and predicting no change gives 1.28. The values were 1.0 eV off, and the worst, one each of TiO₂ and ZnO, 2.5 eV. Three changes of channel on silica were 0.95 eV off, against 0.57. Six conduction edges by internal photoemission were from 0.4 eV too low to 1.4 eV too high. These figures are from before hydrogen was tethered to the anions in the melt. The channel's gap, which the barrier for electrons subtracts, is unchecked, as are the density, the permittivity and the bonds.", "properties": {}}, "caveats": ["The barriers rest on the dipoles of the film's faces, which the potential and the assumed amount of hydrogen set, and the standard errors leave that out. The potential feels no long-range field, and nothing keeps a film unpolarised. So a stack's barriers are for the film's middle, between faces whose own can differ by 2 eV. An insulator that is grown on a sheet may meet it quite differently, and its screening of the sheet's gap isn't included.", "A stack has a gap if r²SCAN gives it over 0.3 eV at its one k-point. The others are averaged in, and the mean is unsound if they are the majority.", "By our own rule, a cell is partly crystallised if its cations' strongest Bragg peak is over half a perfect crystal's. Glassy ones have 0.15 to 0.4 of it, and some lie between.", "The hybrid's gaps of these glasses can miss those of real films by about 2 eV either way. Silica's is 9.9 eV against a measured 8.9 (Afanas'ev and Stesmans, 2000).", "The quick quench leaves defects in some films, such as molecules of water, or silicon with under four anions."], "against_photoemission": "This very pair wasn't compared. In the check's TiO₂ on monolayer MoS₂, the barrier for holes is within 0.1 eV of one group's measured value. In the check's TiO₂ on multilayer MoS₂, the barrier for holes is 2.49 eV above one group's measured value. Those two groups' measurements conflict by about 2.5 eV, once the calculated change with thickness is allowed for. Nitrogen moves the valence edge, and this design may miss by another amount.", "this_stack": {"electron_barrier_ev": 0.589, "hole_barrier_ev": 1.431, "r2scan_gap_at_one_k_point_ev": 1.543}, "mean_of_all_stacks": {"electron_barrier_ev": 0.739, "hole_barrier_ev": 1.278, "percent_with_a_gap": 100.0}, "partly_crystallised": false, "strongest_bragg_peak_of_the_cations": 0.254, "closest_pair_across_without_hydrogen": {"atoms": "S–O", "angstrom": 2.8}, "hydrogens_on_no_anion": 0, "oxygens_with_two_or_more_hydrogens": 0, "quench_ps": 14.7, "structure_from_learned_potential": {"lattice_angstrom": [[11.0, 0.0, 0.0], [-5.5, 9.526, 0.0], [0.0, 0.0, 24.836]], "sites_fractional": [["Mo", 0.1696, 0.6946, 0.0655], ["S", 0.8373, 0.3623, 0.0028], ["S", 0.8364, 0.3621, 0.1281], ["Mo", 0.3357, 0.0283, 0.0652], ["S", 0.0036, 0.6952, 0.0028], ["S", 0.003, 0.6957, 0.128], ["Mo", 0.1693, 0.1946, 0.0655], ["S", 0.8372, 0.8626, 0.0025], ["S", 0.8371, 0.8636, 0.1274], ["Mo", 0.3355, 0.5282, 0.0657], ["S", 0.0043, 0.196, 0.0027], ["S", 0.0027, 0.1952, 0.1277], ["Mo", 0.5044, 0.8643, 0.0652], ["S", 0.1701, 0.5281, 0.003], ["S", 0.1688, 0.5281, 0.1286], ["Mo", 0.5021, 0.3615, 0.0653], ["S", 0.1698, 0.0289, 0.0027], ["S", 0.1693, 0.0283, 0.128], ["Mo", 0.6707, 0.6969, 0.0651], ["S", 0.3356, 0.3617, 0.003], ["S", 0.3362, 0.3615, 0.1284], ["Mo", 0.8375, 0.0294, 0.0649], ["S", 0.503, 0.6971, 0.004], ["S", 0.5041, 0.6978, 0.1273], ["Mo", 0.6701, 0.1957, 0.0653], ["S", 0.3362, 0.8617, 0.0026], ["S", 0.3377, 0.8622, 0.1268], ["Mo", 0.837, 0.5288, 0.0655], ["S", 0.5027, 0.1952, 0.0028], ["S", 0.5028, 0.1957, 0.1277], ["Mo", 0.0036, 0.8623, 0.0652], ["S", 0.6696, 0.5289, 0.0029], ["S", 0.6692, 0.5296, 0.1275], ["Mo", 0.0034, 0.3617, 0.0655], ["S", 0.6708, 0.0297, 0.0023], ["S", 0.6719, 0.0305, 0.128], ["O", 0.7661, 0.44, 0.5438], ["O", 0.2682, 0.1377, 0.6832], ["Al", 0.929, 0.423, 0.784], ["O", 0.2379, 0.4734, 0.5664], ["Ti", 0.9261, 0.9641, 0.5706], ["O", 0.0201, 0.3373, 0.8145], ["N", 0.6588, 0.3322, 0.3427], ["O", 0.7881, 0.3572, 0.8256], ["O", 0.389, 0.7332, 0.736], ["O", 0.5717, 0.4215, 0.8683], ["Al", 0.2076, 0.2072, 0.285], ["O", 0.9882, 0.6947, 0.3225], ["O", 0.4199, 0.8281, 0.4405], ["O", 0.4356, 0.104, 0.4103], ["Al", 0.1156, 0.1663, 0.6841], ["Al", 0.4071, 0.5839, 0.7414], ["N", 0.2129, 0.6489, 0.6557], ["N", 0.8209, 0.6029, 0.6482], ["Ti", 0.7654, 0.1927, 0.6792], ["O", 0.0911, 0.2971, 0.6526], ["O", 0.3538, 0.9398, 0.7411], ["Al", 0.3937, 0.9773, 0.5443], ["O", 0.7487, 0.151, 0.4464], ["Al", 0.0111, 0.3069, 0.5881], ["O", 0.4269, 0.8391, 0.5599], ["O", 0.4669, 0.4144, 0.3974], ["O", 0.2721, 0.928, 0.4877], ["Ti", 0.6144, 0.8692, 0.5932], ["O", 0.9894, 0.4518, 0.6216], ["O", 0.7387, 0.9629, 0.2705], ["O", 0.9054, 0.8352, 0.2514], ["O", 0.9482, 0.0908, 0.4462], ["O", 0.6219, 0.3276, 0.453], ["Ti", 0.2843, 0.6596, 0.5864], ["O", 0.0437, 0.9741, 0.5138], ["Ti", 0.8923, 0.7929, 0.67], ["Al", 0.7685, 0.0047, 0.4652], ["Al", 0.6976, 0.4547, 0.6072], ["O", 0.3061, 0.8985, 0.3358], ["O", 0.3332, 0.1663, 0.2631], ["O", 0.141, 0.6949, 0.5598], ["Ti", 0.4035, 0.4743, 0.542], ["Ti", 0.9822, 0.7112, 0.4011], ["Ti", 0.0178, 0.6477, 0.6245], ["Ti", 0.0914, 0.4604, 0.6903], ["Ti", 0.0865, 0.8237, 0.5224], ["Al", 0.8406, 0.6667, 0.2806], ["O", 0.1521, 0.7202, 0.4065], ["O", 0.5566, 0.4868, 0.5913], ["O", 0.5055, 0.7368, 0.3457], ["O", 0.7971, 0.5142, 0.2432], ["Ti", 0.3325, 0.5734, 0.3149], ["Ti", 0.2097, 0.7459, 0.7208], ["O", 0.6715, 0.2893, 0.6273], ["Ti", 0.4143, 0.2628, 0.4417], ["N", 0.2154, 0.1829, 0.4198], ["O", 0.8642, 0.952, 0.3531], ["O", 0.5142, 0.5908, 0.7961], ["Ti", 0.6303, 0.1899, 0.3951], ["O", 0.8867, 0.0195, 0.8357], ["N", 0.8211, 0.8128, 0.7363], ["O", 0.0459, 0.1884, 0.2556], ["Al", 0.6048, 0.6381, 0.6321], ["Ti", 0.4271, 0.141, 0.7274], ["O", 0.236, 0.4369, 0.7358], ["O", 0.6846, 0.6129, 0.3164], ["Ti", 0.219, 0.3563, 0.3954], ["O", 0.7279, 0.5245, 0.7689], ["Al", 0.1634, 0.7387, 0.2997], ["O", 0.4775, 0.6695, 0.5992], ["N", 0.1412, 0.3509, 0.4664], ["O", 0.6483, 0.9265, 0.7751], ["N", 0.3512, 0.2986, 0.5105], ["Ti", 0.7314, 0.2474, 0.5618], ["N", 0.4771, 0.6092, 0.2508], ["Al", 0.6472, 0.3782, 0.8099], ["O", 0.1002, 0.0577, 0.3238], ["Al", 0.0318, 0.0366, 0.3918], ["Ti", 0.7183, 0.3418, 0.2712], ["O", 0.982, 0.7975, 0.5832], ["Ti", 0.3696, 0.0266, 0.2737], ["O", 0.4733, 0.6032, 0.4881], ["Al", 0.1558, 0.3045, 0.789], ["O", 0.918, 0.3119, 0.5249], ["N", 0.0898, 0.8035, 0.6774], ["Ti", 0.672, 0.903, 0.3488], ["O", 0.5999, 0.1291, 0.7172], ["O", 0.0634, 0.1449, 0.7517], ["Ti", 0.9542, 0.2986, 0.4509], ["Al", 0.7044, 0.1019, 0.2797], ["O", 0.8282, 0.0836, 0.7043], ["Ti", 0.4734, 0.702, 0.4274], ["O", 0.5682, 0.1124, 0.5371], ["Ti", 0.146, 0.1938, 0.4939], ["N", 0.0819, 0.5783, 0.7502], ["O", 0.8158, 0.1726, 0.607], ["N", 0.4779, 0.2485, 0.7801], ["N", 0.8546, 0.285, 0.2757], ["Al", 0.6694, 0.6355, 0.7546], ["Al", 0.6372, 0.4834, 0.3653], ["Al", 0.441, 0.472, 0.8526], ["O", 0.2787, 0.3381, 0.836], ["O", 0.5457, 0.599, 0.6982], ["O", 0.957, 0.6775, 0.4822], ["Ti", 0.927, 0.9906, 0.2807], ["N", 0.6376, 0.0496, 0.3503], ["O", 0.8949, 0.3456, 0.7173], ["O", 0.5694, 0.1289, 0.252], ["O", 0.9097, 0.4364, 0.431], ["Ti", 0.0444, 0.3548, 0.2965], ["N", 0.2348, 0.8623, 0.241], ["O", 0.0402, 0.8868, 0.4106], ["O", 0.0331, 0.1639, 0.5599], ["O", 0.0293, 0.3035, 0.3703], ["O", 0.6671, 0.8542, 0.4258], ["Ti", 0.8405, 0.983, 0.7633], ["N", 0.1675, 0.568, 0.2944], ["Ti", 0.7984, 0.4803, 0.469], ["Al", 0.1832, 0.9791, 0.6438], ["O", 0.5774, 0.9274, 0.6551], ["O", 0.2773, 0.988, 0.5878], ["O", 0.0282, 0.006, 0.6422], ["N", 0.2577, 0.3802, 0.3129], ["Ti", 0.3096, 0.8914, 0.4151], ["O", 0.3115, 0.5557, 0.3948], ["N", 0.7543, 0.8195, 0.6178], ["O", 0.4523, 0.5779, 0.9064], ["O", 0.7763, 0.5841, 0.4122], ["Ti", 0.5264, 0.9256, 0.7283], ["O", 0.7571, 0.9566, 0.5337], ["H", 0.5209, 0.7044, 0.2324], ["H", 0.4403, 0.5353, 0.2213], ["H", 0.1847, 0.8486, 0.2055], ["H", 0.5581, 0.6055, 0.2714], ["H", 0.6317, 0.4732, 0.898], ["H", 0.4896, 0.6748, 0.8973], ["H", 0.9559, 0.2667, 0.8394], ["H", 0.9708, 0.0237, 0.8491]]}, "structure_after_r2scan": {"lattice_angstrom": [[11.0, 0.0, 0.0], [-5.5, 9.526, 0.0], [0.0, 0.0, 24.836]], "sites_fractional": [["Mo", 0.2124, 0.7735, 0.0641], ["S", 0.8783, 0.4397, 0.0011], ["S", 0.88, 0.4403, 0.1269], ["Mo", 0.3787, 0.1073, 0.0645], ["S", 0.0451, 0.7731, 0.0014], ["S", 0.044, 0.7723, 0.1267], ["Mo", 0.2106, 0.2719, 0.0649], ["S", 0.8788, 0.9404, 0.0014], ["S", 0.8786, 0.9407, 0.1272], ["Mo", 0.3787, 0.6066, 0.0642], ["S", 0.0457, 0.2732, 0.0012], ["S", 0.0446, 0.2743, 0.1273], ["Mo", 0.5464, 0.9411, 0.0644], ["S", 0.2133, 0.6073, 0.001], ["S", 0.212, 0.6067, 0.1271], ["Mo", 0.5453, 0.4397, 0.0646], ["S", 0.2117, 0.1066, 0.0015], ["S", 0.2109, 0.1054, 0.1277], ["Mo", 0.7121, 0.7736, 0.0642], ["S", 0.3769, 0.4376, 0.0023], ["S", 0.3776, 0.4387, 0.127], ["Mo", 0.8788, 0.1072, 0.0643], ["S", 0.5453, 0.7741, 0.0017], ["S", 0.5459, 0.7742, 0.1271], ["Mo", 0.7125, 0.2735, 0.0645], ["S", 0.3794, 0.941, 0.0014], ["S", 0.3803, 0.9415, 0.1265], ["Mo", 0.878, 0.6059, 0.0642], ["S", 0.5456, 0.2734, 0.0017], ["S", 0.5459, 0.2737, 0.1277], ["Mo", 0.045, 0.9398, 0.0644], ["S", 0.711, 0.606, 0.0012], ["S", 0.7121, 0.6072, 0.1273], ["Mo", 0.0459, 0.4405, 0.0638], ["S", 0.7125, 0.1073, 0.0013], ["S", 0.7131, 0.1071, 0.1275], ["O", 0.7555, 0.4189, 0.5441], ["O", 0.2594, 0.12, 0.6846], ["Al", 0.9178, 0.4033, 0.7855], ["O", 0.2282, 0.4532, 0.5667], ["Ti", 0.9161, 0.9428, 0.5712], ["O", 0.0078, 0.3169, 0.8154], ["N", 0.6456, 0.3078, 0.3428], ["O", 0.7768, 0.3409, 0.8273], ["O", 0.3794, 0.715, 0.7364], ["O", 0.5633, 0.4128, 0.8693], ["Al", 0.1956, 0.1825, 0.2841], ["O", 0.9757, 0.672, 0.3218], ["O", 0.4026, 0.8068, 0.439], ["O", 0.4219, 0.0807, 0.4101], ["Al", 0.1065, 0.148, 0.6859], ["Al", 0.396, 0.5649, 0.7412], ["N", 0.2039, 0.6287, 0.6567], ["N", 0.8106, 0.5846, 0.6487], ["Ti", 0.7548, 0.1756, 0.6798], ["O", 0.078, 0.2755, 0.6533], ["O", 0.3434, 0.9202, 0.7416], ["Al", 0.3811, 0.9562, 0.545], ["O", 0.7378, 0.1282, 0.4466], ["Al", 0.9996, 0.2845, 0.5884], ["O", 0.4126, 0.8171, 0.5603], ["O", 0.4566, 0.3926, 0.3978], ["O", 0.2589, 0.905, 0.4889], ["Ti", 0.6039, 0.8503, 0.5933], ["O", 0.9811, 0.4316, 0.6219], ["O", 0.7274, 0.9401, 0.2715], ["O", 0.8925, 0.8109, 0.2504], ["O", 0.9366, 0.0651, 0.445], ["O", 0.6101, 0.304, 0.4531], ["Ti", 0.2711, 0.6386, 0.5867], ["O", 0.0329, 0.9535, 0.5134], ["Ti", 0.8817, 0.7751, 0.6706], ["Al", 0.7583, 0.9821, 0.4652], ["Al", 0.6878, 0.4347, 0.6073], ["O", 0.2874, 0.875, 0.3365], ["O", 0.3196, 0.1379, 0.263], ["O", 0.1264, 0.6743, 0.5611], ["Ti", 0.394, 0.4564, 0.5422], ["Ti", 0.9725, 0.6866, 0.4007], ["Ti", 0.0063, 0.6311, 0.6255], ["Ti", 0.0783, 0.4392, 0.6899], ["Ti", 0.0727, 0.8027, 0.5226], ["Al", 0.827, 0.6427, 0.2799], ["O", 0.1375, 0.6887, 0.4062], ["O", 0.5475, 0.4674, 0.5916], ["O", 0.4918, 0.7138, 0.3461], ["O", 0.7829, 0.4889, 0.243], ["Ti", 0.3195, 0.5489, 0.3145], ["Ti", 0.2004, 0.7258, 0.7212], ["O", 0.663, 0.2704, 0.6277], ["Ti", 0.4044, 0.242, 0.4417], ["N", 0.2043, 0.1606, 0.4204], ["O", 0.8516, 0.919, 0.3535], ["O", 0.5055, 0.5776, 0.7958], ["Ti", 0.6163, 0.1641, 0.395], ["O", 0.8756, 0.0029, 0.8371], ["N", 0.8105, 0.7947, 0.7367], ["O", 0.0325, 0.1615, 0.2552], ["Al", 0.5941, 0.6185, 0.6321], ["Ti", 0.4176, 0.122, 0.7291], ["O", 0.2252, 0.418, 0.7361], ["O", 0.671, 0.5894, 0.3156], ["Ti", 0.2045, 0.3318, 0.3955], ["O", 0.711, 0.5015, 0.7685], ["Al", 0.1505, 0.7136, 0.2994], ["O", 0.4692, 0.6514, 0.5986], ["N", 0.1273, 0.3272, 0.4663], ["O", 0.6367, 0.9058, 0.7769], ["N", 0.3408, 0.2801, 0.5105], ["Ti", 0.721, 0.2258, 0.5618], ["N", 0.4642, 0.5988, 0.2487], ["Al", 0.6339, 0.3596, 0.8117], ["O", 0.0882, 0.0366, 0.3246], ["Al", 0.0208, 0.0089, 0.3925], ["Ti", 0.7047, 0.3171, 0.2712], ["O", 0.9682, 0.7792, 0.5836], ["Ti", 0.3601, 0.001, 0.2751], ["O", 0.4599, 0.5839, 0.4879], ["Al", 0.1475, 0.2893, 0.7908], ["O", 0.9054, 0.2885, 0.5254], ["N", 0.081, 0.7851, 0.6767], ["Ti", 0.6608, 0.8773, 0.3493], ["O", 0.5892, 0.1105, 0.718], ["O", 0.0553, 0.129, 0.7534], ["Ti", 0.9409, 0.2758, 0.4501], ["Al", 0.6917, 0.0775, 0.2802], ["O", 0.8153, 0.0637, 0.7056], ["Ti", 0.4573, 0.6811, 0.427], ["O", 0.5563, 0.0902, 0.538], ["Ti", 0.1372, 0.172, 0.4942], ["N", 0.0712, 0.5589, 0.7508], ["O", 0.8042, 0.151, 0.6079], ["N", 0.464, 0.2236, 0.7836], ["N", 0.8415, 0.2614, 0.2762], ["Al", 0.6577, 0.6164, 0.7546], ["Al", 0.6254, 0.4615, 0.3647], ["Al", 0.4355, 0.4689, 0.8546], ["O", 0.2711, 0.3354, 0.8392], ["O", 0.5343, 0.5786, 0.698], ["O", 0.9431, 0.6567, 0.4821], ["Ti", 0.9153, 0.9658, 0.2809], ["N", 0.6247, 0.0246, 0.3507], ["O", 0.8841, 0.3274, 0.7186], ["O", 0.5574, 0.1043, 0.2521], ["O", 0.8983, 0.4149, 0.4314], ["Ti", 0.0319, 0.3303, 0.2967], ["N", 0.2342, 0.8337, 0.2409], ["O", 0.0479, 0.8677, 0.4104], ["O", 0.0227, 0.1426, 0.5604], ["O", 0.0153, 0.2811, 0.3703], ["O", 0.6526, 0.8324, 0.4261], ["Ti", 0.8276, 0.9645, 0.7648], ["N", 0.1523, 0.5407, 0.2957], ["Ti", 0.7856, 0.4579, 0.469], ["Al", 0.1755, 0.9628, 0.6447], ["O", 0.5642, 0.9072, 0.6555], ["O", 0.2655, 0.9699, 0.588], ["O", 0.0189, 0.9869, 0.6438], ["N", 0.2439, 0.3561, 0.3119], ["Ti", 0.288, 0.8685, 0.4154], ["O", 0.2984, 0.5307, 0.3944], ["N", 0.7438, 0.802, 0.6186], ["O", 0.4613, 0.588, 0.9055], ["O", 0.765, 0.5613, 0.4116], ["Ti", 0.5167, 0.9067, 0.7289], ["O", 0.7474, 0.9351, 0.5338], ["H", 0.5086, 0.6985, 0.234], ["H", 0.4289, 0.533, 0.2164], ["H", 0.1982, 0.8222, 0.2026], ["H", 0.5441, 0.5901, 0.2673], ["H", 0.6271, 0.4673, 0.8977], ["H", 0.506, 0.6842, 0.894], ["H", 0.9449, 0.2451, 0.8403], ["H", 0.956, 0.0011, 0.8515]]}, "definitions": "The barrier for holes is the channel's valence edge less the insulator's, and that for electrons is the insulator's conduction edge less the channel's. By our own rule, the glass's valence edge passes over one filled level for every 20 anions, which in oxides usually puts it 0.2 to 0.7 eV under the highest, and with nitrogen can put it further. Its conduction edge passes over up to as many empty levels that are spread over fewer than ten atoms.", "run_times": ["r²SCAN and HSE06 on the channel in our DFT code, 2 runs (3 to 12 atoms): 8 to 30 s each on 16 vCPUs (AMD EPYC, Intel Xeon).", "melt, quench and vibrations of the glass with PET-MAD, 6 runs (113 atoms): 2,168 to 2,522 s each on 4 vCPUs (AMD EPYC).", "r²SCAN relaxation of the glass in our DFT code, 6 runs (113 atoms): 167 to 405 s each on 16 vCPUs (AMD EPYC).", "levels of the glass in our DFT code, once with HSE06 and twice with dielectric-dependent PBE0, 6 runs (113 atoms): 257 to 514 s each on 16 vCPUs (AMD EPYC).", "melt and quench of the film with PET-MAD, 16 runs (138 atoms): 1,453 to 4,272 s each on 4 vCPUs (AMD EPYC, Intel Xeon).", "relaxation of the sheet on the film with PET-MAD and D3, 16 runs (174 atoms): 277 to 660 s each on 4 vCPUs (AMD EPYC, Intel Xeon).", "r²SCAN+rVV10 relaxation of the stack in our DFT code, 16 runs (174 atoms): 69 to 223 s each on 16 vCPUs (AMD EPYC, Intel Xeon)."]}